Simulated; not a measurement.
{"formula": "V4O9", "space_group": "Pnma", "property": "relaxed structure and formation energy", "method": {"name": "r²SCAN", "program": "dft", "known_error": "On oxides and halides in our tests, it missed measured formation enthalpies by 0.07 eV per atom and volumes by 1% on average. Its competing phases and elements may have used one too. Put on one zero, their energies agreed within 0.13 meV per atom in nine of ten, but about one magnetic run in fifty ended in another state."}, "notes": ["DFT took every step of the relaxation. No distortion of lower symmetry was looked for, except any that an order of spins or orbitals brings, so the crystal may be unstable against one.", "The hull is built from a list of measured and predicted phases of these elements, in the same method. Most of those were relaxed by a learned potential and then loosely by DFT, which in a few left the potential's cell as it was.", "In our tests the cohesive energies of 22 transition metals missed by 0.4 eV per atom on average, and a compound carries its elements' errors in proportion.", "The states at the Fermi level are averaged over about 0.1 eV.", "A label such as V1 counts that element's sites, in the structure's order.", "The formation energy is relative to bcc V and O₂ molecules.", "Our list of phases has no other structure of this formula, so none was compared.", "Without a U, r²SCAN can turn an insulating oxide or halide with moments into a metal.", "r²SCAN can give a metal moments that are too large, or that the real one lacks, and can choose the wrong order."], "values": {"formation_energy_eV_per_atom": -2.553, "energy_above_hull_meV_per_atom": 7, "cohesive_energy_eV_per_atom": 5.96, "band_gap_eV": 0.0, "states_at_fermi_level_per_eV_per_atom": 0.11, "unenhanced_sommerfeld_coefficient_mJ_per_K2_per_mol_of_atoms": 0.26, "density_g_per_cm3": 3.85, "volume_Å3_per_atom": 11.55, "magnetic_order": "ferromagnetic", "kind_of_order_is_decided_in_this_method": true, "net_moment_μB_per_formula_unit": 2.0, "dimensions_of_bonding": 3, "is_polar": false, "nearest_neighbours_Å": {"V–O": 1.58}, "neighbours": {"V1, V3 and V4": "6 O (1 at 1.58 to 1.66, 4 at 1.88 to 1.99 and 1 at 2.23 to 2.47 Å) [VO₆ octahedron, uneven bonds, angles 70 to 110°]", "V2": "5 O (1 at 1.63 and 4 at 1.87 to 1.96 Å) [VO₅ square pyramid]", "O1": "4 V (2 at 1.89, 1 at 2.23 and 1 at 2.47 Å, the nearest two 148° apart)", "O2 and O4": "2 V (1 at 1.63 to 1.66 and 1 at 1.87 to 1.96 Å) (171 to 174° apart)", "O3, O5, O7 and O9": "3 V at 1.88 to 1.99 Å", "O6": "1 V at 1.58 Å", "O8": "2 V at 1.60 and 2.39 Å (98° apart)"}, "shortest_distances_of_other_pairs_Å": {"V–V": 2.99}, "lowest_mixture_of_other_formulas": [{"formula": "V6O13", "space_group": "C2/m", "share_of_atoms": 0.731, "formation_energy_eV_per_atom": -2.591, "structure_is_from": "the Materials Project"}, {"formula": "V2O5", "space_group": "P4/nmm", "share_of_atoms": 0.269, "formation_energy_eV_per_atom": -2.475, "structure_is_from": "our own calculations"}], "energy_above_that_mixture_meV_per_atom": 7}, "measured": ["Measured at an unlisted temperature: a = 17.926 Å, b = 3.631 Å and c = 9.396 Å (Acta Chemica Scandinavica 24, 3409, 1970; COD 1528207). The relaxed volume is 1.8% smaller. In the measured cell, the relaxed fractional coordinates put every atom within 0.07 Å of its measured place.", "Measured: density 3.77 g/cm³ (orthorhombic, X-ray density).", "Measured: volume 11.76 Å³/atom (diffraction)."], "structure": {"cell": {"a": 17.657, "b": 3.623, "c": 9.386}, "sites": [["V", "4c", 0.0069, 0.25, 0.2285], ["V", "4c", 0.185, 0.25, 0.045], ["V", "4c", 0.334, 0.25, 0.2947], ["V", "4c", 0.4196, 0.25, 0.9592], ["O", "4c", 0.051, 0.25, 0.4509], ["O", "4c", 0.108, 0.25, 0.1417], ["O", "4c", 0.1568, 0.25, 0.8434], ["O", "4c", 0.2603, 0.25, 0.1846], ["O", "4c", 0.2986, 0.25, 0.4889], ["O", "4c", 0.3331, 0.25, 0.9162], ["O", "4c", 0.4116, 0.25, 0.1585], ["O", "4c", 0.4546, 0.25, 0.4104], ["O", "4c", 0.4757, 0.25, 0.775]], "relaxed_in": "r²SCAN", "before_relaxation": {"source": "a measured one from the Crystallography Open Database", "space_group": "Pnma", "cell": {"a": 17.926, "b": 3.631, "c": 9.396}, "sites": [["V", "4c", 0.0059, 0.25, 0.2287], ["V", "4c", 0.1831, 0.25, 0.0434], ["V", "4c", 0.3325, 0.25, 0.2947], ["V", "4c", 0.422, 0.25, 0.9615], ["O", "4c", 0.048, 0.25, 0.4523], ["O", "4c", 0.1076, 0.25, 0.1449], ["O", "4c", 0.1543, 0.25, 0.8421], ["O", "4c", 0.2607, 0.25, 0.1876], ["O", "4c", 0.2969, 0.25, 0.4892], ["O", "4c", 0.3361, 0.25, 0.9157], ["O", "4c", 0.4121, 0.25, 0.1599], ["O", "4c", 0.4565, 0.25, 0.4167], ["O", "4c", 0.4767, 0.25, 0.774]]}}, "notes_on_the_results": {"notes": ["Started from a learned potential's guess instead, DFT ends with 44 of the 52 atoms over 0.15 Å from the places that are given, by up to 0.53 Å for O. That is 21 meV higher for all 52 atoms together, though on another k-mesh.", "The V₂O₅ in the mixture lies 9 meV per atom below a measured form, which is in space group Pmmn (COD 2020756).", "The relaxed crystal is itself among the listed phases, one from the Materials Project, and the Materials Project or the COD lists a sample in its space group."]}, "run_times": {"relaxation_and_ground_state": ["The learned potential PET-OMat, first guess at the structure, which DFT may not use (52 atoms): 25 s on 4 vCPUs (Intel Xeon).", "r²SCAN single point, 118 runs: from 15 s (52 atoms, 48 k-points, light settings) to 2.3 min (52 atoms, 144 k-points, spin-polarised) on 16 vCPUs (AMD EPYC), summing to 90 min.", "r²SCAN relaxation, 6 runs (52 atoms, spin-polarised): from 59 s (36 k-points, 6 steps) to 4.0 min (72 k-points, 15 steps) on 16 vCPUs (AMD EPYC), summing to 12 min.", "r²SCAN single point (104 atoms, 24 k-points, spin-polarised, light settings): 1.9 min on 16 vCPUs (AMD EPYC).", "r²SCAN single point with band energies, 2 runs (52 atoms, 144 k-points, spin-polarised): 60 s (bands at 20 k-points) and 2.2 min (bands at 98 k-points) on 16 vCPUs (AMD EPYC).", "Together these used 29 vCPU-hours."]}}